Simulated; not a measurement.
{"formula": "Pt2RhSb", "space_group": "P4/mmm", "property": "Bader charges", "method": {"name": "r²SCAN, with Bader's analysis of the density", "program": "our DFT code", "known_error": "In our tests on over 100 crystals, our DFT code's and VASP's mean charges of an element differed by 0.01 e in the median, and by about 0.3 e at most, in perchlorates, where our DFT code's match a calculation with all the electrons."}, "notes": ["A Bader charge is not an oxidation state: in a salt it's usually smaller, and in an alloy it also counts how the atoms share the space.", "Our own script averages the atoms' charges, and gives any maximum of the density on a bond between two like atoms of a non-metal or metalloid to those atoms.", "Electrons between the atoms, as in an electride, count as an atom's unless the density has a maximum there.", "The values leave out spin–orbit coupling."], "structure": {"cell": {"a": 3.949, "c": 4.118}, "sites": [["Pt", "2e", 0, 0.5, 0.5], ["Rh", "1a", 0, 0, 0], ["Sb", "1c", 0.5, 0.5, 0]], "relaxed_in": "r²SCAN", "starting_structure": "a calculated one from the Alexandria database"}, "values": {"mean_charges_e": {"Pt": -0.43, "Rh": -0.11, "Sb": 0.97}, "mean_basin_volumes_Å3": {"Pt": 17.1, "Rh": 14.9, "Sb": 15.2}}, "ground_state": {"method": "r²SCAN", "program": "our DFT code", "energy_above_hull_meV_per_atom": 63, "magnetic_order": "none"}, "run_times": {"this_property": ["Our DFT code, r²SCAN single point with Bader charges (4 atoms, 3,168 k-points): 20 s on 4 vCPUs (AMD EPYC)."]}}